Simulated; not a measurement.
{"material": "amorphous SiO₂/largely crystalline HfO₂ with an oxide layer of 50% Sm and 50% Te", "family": "dipole layers between amorphous silica and largely crystalline hafnia", "design": {"dopant": "Sm", "codopant": "Te", "share": 50}, "added_cations_1e14_per_cm2": {"Sm": 3.63, "Te": 3.63}, "method": "Learned potentials made this structure. NEP89 quenched the two films, and PET-MAD relaxed them, and then, with every mass set to 25 u, melted the middle of the stack at 5000 K, held it at 3200 K for 4.5 ps, cooled it to 1400 K in 9 ps and then to 100 K, and relaxed it. r²SCAN in our DFT code at 500 eV (PAW, Γ point, dipole correction) then relaxed it for up to 12 steps, towards 0.12 eV/Å. Atoms tagged 0 stayed where the potentials put them, and those tagged 2 moved as one body. The undoped stacks' and crystalline oxides' values were calculated beforehand in our DFT code, with the same PAW files. A threshold shift is the vacuum step of a blank, which is the same stack with a layer of HfO₂, less this stack's. The learned potential is poor for open 4f shells, so it melted Y in place of Sm, and only the DFT relaxation tells the two apart. There Sm is trivalent, with its 4f electrons held in the core, so their levels are left out of the gap.", "check_against_measurements": "This method missed its check: for six elements, differences between mean shifts were 0.32 V off, where 0.25 was allowed and predicting no change gives 0.44. That supports a large change's direction, and not its size. The other quantities are unchecked. No measured shift was compared for Sm. No measured shift was compared for Te.", "limits": "There is no silicon channel, gate metal or fixed charge, and the layer was put at the interface by hand. The potentials have no explicit long-range electrostatics. PET-MAD's energies favour large dipoles more than r²SCAN's do, so it probably exaggerates differences between layers. The slab's free faces can set its gap. The melt's height is fixed by an assumed volume for each oxide, which the added thickness mostly repeats.", "note": "This is one small glass. Its step scatters from glass to glass by 0.6 to 1.2 V, depending on the layer, so only the mean of many is a prediction. A state's shares are as our DFT code divides it among the atoms, and another division would give other shares.", "caution": "Some of these results are doubtful; see the notes after them.", "zero_of_the_shifts": "The blank only adds HfO₂ to HfO₂, which should shift nothing, yet its vacuum step lies 0.26 ± 0.05 V from that of the stack with no layer, for an unknown cause. So the zero of these shifts is unsure by about that much, and those from the blank were mostly more negative than the measured ones.", "threshold_shift_of_all_cells_V": {"mean": -0.492, "standard_error": 0.078, "cells": 128, "mean_from_the_stack_with_no_layer": -0.228}, "r2SCAN": {"vacuum_step_hafnia_less_silica_eV": -0.875, "slab_gap_eV": 3.556, "highest_filled_state_shares": {"Si": 0.0, "O": 0.83, "Hf": 0.02, "Te": 0.14, "Sm": 0.01}, "lowest_empty_state_shares": {"Si": 0.0, "O": 0.47, "Hf": 0.08, "Te": 0.4, "Sm": 0.04}, "threshold_shift_V": -0.726, "largest_force_left_eV_per_angstrom": 0.095, "dopants": {"Sm": {"effective_coordination_number": 5.86, "oxygen_bond_angstrom": 2.344, "share_of_its_oxygens_on_Si": 0.14, "share_of_its_oxygens_on_Hf": 0.86}, "Te": {"effective_coordination_number": 3.67, "oxygen_bond_angstrom": 1.963, "share_of_its_oxygens_on_Si": 0.33, "share_of_its_oxygens_on_Hf": 0.47}}, "Si_O_Si_bridges": 42, "oxygens_on_one_Si": 13, "O_O_bonds": 0}, "structure_from_the_learned_potentials": {"cell_angstrom": [10.5, 10.5, 30.0], "elements": "Si Si Si Si O Si O O O O O O O O Si O Si O O O O Si Si O Si O Si Si O Si O Si O O Si O O Si Si O Si O O O Si O Si O O O O O O O O Si O O O Si O O O O O O Si O O O Si O O O O Hf Hf Hf O O Hf O Hf O Hf O O Hf O O Hf Hf O O Hf Hf O O Hf Hf O O O O Hf O O Hf O Hf O O Hf O O O O O O O Hf O O O O Hf Hf O O O O O Hf Hf O O O O O O O O Hf Hf Te Sm O O Te O O O O Sm Te O O O Sm O O O Sm O Te O", "tags": "1011010101001010100110011001000000101001000111001101111100101101010111101222222221111221111221211111112211122121212122121112112122111222121222221111111111111111111111", "positions_angstrom": [[6.341, 1.087, 13.221], [0.029, 0.477, 6.406], [4.219, 1.276, 11.238], [1.404, 1.182, 10.089], [0.359, 4.674, 5.767], [9.533, 2.673, 11.161], [9.82, 3.483, 7.789], [9.336, 1.201, 11.794], [0.684, 6.24, 7.977], [6.937, 0.539, 11.806], [0.181, 1.954, 5.755], [3.672, 9.9, 8.059], [9.888, 7.619, 10.13], [10.15, 7.222, 5.778], [4.394, 3.985, 9.658], [7.643, 7.976, 5.856], [10.273, 6.239, 9.329], [6.54, 6.491, 7.654], [8.519, 3.264, 5.486], [4.764, 0.044, 10.315], [0.752, 8.144, 12.179], [5.299, 6.483, 8.666], [2.772, 0.63, 7.457], [4.758, 1.237, 12.778], [8.365, 10.456, 11.412], [7.267, 3.893, 7.709], [9.726, 9.904, 8.927], [0.92, 9.466, 19.7], [4.418, 3.445, 8.158], [9.18, 8.419, 6.283], [9.658, 9.838, 5.607], [4.358, 3.107, 6.588], [4.987, 6.878, 5.576], [2.139, 1.494, 8.685], [9.717, 5.135, 13.193], [1.559, 10.446, 6.615], [2.823, 8.723, 13.394], [0.732, 6.16, 6.347], [6.57, 6.749, 6.066], [5.101, 7.988, 9.331], [3.713, 6.039, 6.238], [9.44, 8.628, 7.902], [3.912, 6.239, 7.842], [4.696, 2.735, 10.657], [4.109, 9.267, 9.548], [2.84, 6.499, 11.877], [8.556, 4.02, 8.664], [9.779, 0.637, 7.851], [6.661, 10.363, 14.227], [9.46, 3.779, 12.323], [2.232, 6.563, 5.845], [0.517, 2.496, 10.489], [5.438, 5.263, 9.744], [8.809, 9.074, 12.143], [8.474, 3.117, 10.008], [9.74, 7.807, 11.758], [7.074, 5.351, 5.416], [8.817, 5.601, 8.987], [9.56, 2.26, 15.907], [9.993, 3.36, 6.178], [0.525, 5.38, 10.518], [2.577, 1.135, 11.226], [3.708, 4.437, 5.89], [0.543, 10.278, 9.88], [3.584, 1.677, 6.499], [0.802, 5.104, 17.228], [7.146, 3.866, 6.084], [2.929, 4.579, 9.96], [2.922, 8.758, 10.599], [8.412, 10.117, 9.832], [2.342, 8.065, 11.959], [5.812, 2.971, 5.854], [7.609, 4.679, 16.948], [0.758, 6.628, 24.532], [7.761, 6.628, 24.524], [4.261, 0.009, 23.054], [6.01, 2.674, 24.154], [7.76, 0.011, 23.056], [6.01, 4.144, 22.762], [9.513, 6.673, 22.569], [9.51, 2.674, 24.161], [4.196, 2.789, 20.703], [2.613, 7.1, 20.549], [7.837, 5.579, 20.871], [9.342, 1.91, 20.512], [6.012, 6.672, 22.569], [9.511, 4.145, 22.77], [2.487, 1.538, 20.219], [9.149, 0.834, 18.921], [5.954, 5.53, 19.087], [5.855, 1.545, 20.44], [7.761, 5.259, 23.051], [7.756, 3.822, 24.582], [9.508, 3.425, 18.938], [0.761, 5.261, 23.057], [7.948, 9.689, 19.186], [4.187, 0.244, 20.892], [4.001, 7.467, 17.192], [7.955, 3.127, 15.496], [9.59, 7.088, 20.478], [0.831, 8.103, 20.933], [4.166, 4.773, 17.083], [2.507, 1.425, 22.572], [2.509, 9.397, 22.77], [0.78, 4.308, 19.208], [0.877, 0.113, 20.94], [1.291, 0.303, 18.643], [0.758, 0.012, 23.057], [6.012, 1.422, 22.571], [6.178, 7.028, 20.478], [2.507, 6.676, 22.573], [0.762, 2.704, 20.597], [4.26, 5.26, 23.053], [2.594, 5.848, 18.861], [4.262, 6.626, 24.527], [5.728, 2.95, 18.609], [9.509, 9.396, 22.765], [4.261, 3.819, 24.58], [6.862, 1.705, 16.538], [6.011, 9.394, 22.765], [4.195, 4.251, 19.336], [7.78, 0.348, 20.973], [7.861, 8.174, 20.651], [0.76, 1.379, 24.532], [7.536, 2.901, 20.493], [7.763, 4.41, 19.109], [2.51, 2.673, 24.157], [6.414, 8.138, 18.543], [7.759, 9.07, 24.582], [0.757, 9.071, 24.582], [4.434, 7.999, 20.503], [0.719, 5.566, 20.786], [6.847, 9.544, 15.962], [2.509, 7.924, 24.158], [4.261, 9.068, 24.581], [0.76, 3.822, 24.584], [7.172, 7.6, 15.774], [7.76, 1.379, 24.531], [4.127, 5.504, 20.934], [4.26, 1.377, 24.526], [2.51, 4.146, 22.768], [9.51, 1.425, 22.575], [6.011, 7.922, 24.154], [9.509, 7.923, 24.155], [1.962, 4.811, 11.654], [9.496, 6.23, 16.444], [0.816, 5.337, 13.3], [9.186, 6.072, 18.724], [1.98, 8.839, 15.201], [9.126, 6.491, 12.479], [8.998, 4.92, 14.642], [0.537, 7.633, 15.541], [6.972, 2.447, 13.84], [10.249, 0.592, 17.026], [4.989, 1.73, 17.066], [6.241, 0.244, 18.962], [8.446, 9.772, 17.05], [5.046, 10.241, 16.631], [4.385, 9.38, 18.719], [2.459, 3.257, 18.876], [3.834, 1.069, 18.502], [0.972, 10.371, 15.209], [5.959, 6.429, 17.069], [2.296, 8.644, 19.178], [2.69, 5.992, 16.885], [9.96, 8.819, 19.147]]}, "structure_after_r2SCAN": {"cell_angstrom": [10.5, 10.5, 30.0], "elements": "Si Si Si Si O Si O O O O O O O O Si O Si O O O O Si Si O Si O Si Si O Si O Si O O Si O O Si Si O Si O O O Si O Si O O O O O O O O Si O O O Si O O O O O O Si O O O Si O O O O Hf Hf Hf O O Hf O Hf O Hf O O Hf O O Hf Hf O O Hf Hf O O Hf Hf O O O O Hf O O Hf O Hf O O Hf O O O O O O O Hf O O O O Hf Hf O O O O O Hf Hf O O O O O O O O Hf Hf Te Sm O O Te O O O O Sm Te O O O Sm O O O Sm O Te O", "tags": "1011010101001010100110011001000000101001000111001101111100101101010111101222222221111221111221211111112211122121212122121112112122111222121222221111111111111111111111", "positions_angstrom": [[6.323, 1.078, 13.087], [0.029, 0.477, 6.406], [4.171, 1.269, 11.213], [1.382, 1.18, 10.078], [0.359, 4.674, 5.767], [9.504, 2.658, 11.138], [9.82, 3.483, 7.789], [9.306, 1.194, 11.786], [0.684, 6.24, 7.977], [6.9, 0.57, 11.653], [0.181, 1.954, 5.755], [3.672, 9.9, 8.059], [9.932, 7.635, 10.109], [10.15, 7.222, 5.778], [4.372, 3.985, 9.654], [7.643, 7.976, 5.856], [10.276, 6.235, 9.326], [6.54, 6.491, 7.654], [8.519, 3.264, 5.486], [4.717, 0.04, 10.297], [0.766, 8.151, 12.19], [5.299, 6.483, 8.666], [2.772, 0.63, 7.457], [4.718, 1.184, 12.744], [8.342, 10.459, 11.37], [7.267, 3.893, 7.709], [9.726, 9.904, 8.927], [0.725, 9.267, 19.435], [4.418, 3.445, 8.158], [9.18, 8.419, 6.283], [9.658, 9.838, 5.607], [4.358, 3.107, 6.588], [4.987, 6.878, 5.576], [2.139, 1.494, 8.685], [9.684, 5.142, 13.125], [1.559, 10.446, 6.615], [2.917, 8.647, 13.36], [0.732, 6.16, 6.347], [6.57, 6.749, 6.066], [5.106, 7.988, 9.326], [3.713, 6.039, 6.238], [9.44, 8.628, 7.902], [3.912, 6.239, 7.842], [4.657, 2.731, 10.655], [4.093, 9.251, 9.537], [2.824, 6.466, 11.845], [8.556, 4.02, 8.664], [9.779, 0.637, 7.851], [6.736, 10.331, 14.024], [9.434, 3.779, 12.276], [2.232, 6.563, 5.845], [0.482, 2.485, 10.458], [5.421, 5.26, 9.746], [8.809, 9.087, 12.103], [8.444, 3.1, 9.988], [9.758, 7.83, 11.731], [7.074, 5.351, 5.416], [8.817, 5.601, 8.987], [9.548, 2.294, 15.653], [9.993, 3.36, 6.178], [0.511, 5.359, 10.502], [2.536, 1.127, 11.227], [3.708, 4.437, 5.89], [0.535, 10.271, 9.88], [3.584, 1.677, 6.499], [0.507, 5.052, 16.995], [7.146, 3.866, 6.084], [2.901, 4.566, 9.94], [2.901, 8.726, 10.569], [8.399, 10.114, 9.797], [2.354, 8.037, 11.946], [5.812, 2.971, 5.854], [7.375, 4.547, 16.712], [0.521, 6.454, 24.223], [7.525, 6.454, 24.216], [4.024, -0.165, 22.745], [5.774, 2.499, 23.846], [7.524, -0.163, 22.747], [5.774, 3.97, 22.453], [9.276, 6.498, 22.26], [9.273, 2.499, 23.852], [3.979, 2.634, 20.386], [2.376, 6.887, 20.228], [7.583, 5.436, 20.593], [9.113, 1.782, 20.237], [5.775, 6.498, 22.26], [9.274, 3.97, 22.462], [2.262, 1.394, 19.929], [8.995, 0.668, 18.668], [5.704, 5.422, 18.798], [5.63, 1.403, 20.127], [7.524, 5.085, 22.743], [7.52, 3.647, 24.273], [9.263, 3.311, 18.689], [0.524, 5.087, 22.748], [7.754, 9.555, 18.909], [3.965, 0.076, 20.549], [3.627, 7.257, 16.695], [7.909, 3.115, 15.308], [9.359, 6.953, 20.21], [0.615, 7.95, 20.676], [3.962, 4.54, 16.828], [2.27, 1.25, 22.263], [2.273, 9.223, 22.462], [0.562, 4.159, 18.906], [0.656, -0.051, 20.635], [1.226, 0.109, 18.381], [0.522, -0.163, 22.749], [5.776, 1.247, 22.263], [5.949, 6.897, 20.181], [2.27, 6.501, 22.265], [0.536, 2.548, 20.312], [4.024, 5.086, 22.744], [2.395, 5.655, 18.513], [4.026, 6.452, 24.218], [5.609, 2.858, 18.353], [9.273, 9.221, 22.457], [4.025, 3.644, 24.271], [6.875, 1.588, 16.332], [5.775, 9.219, 22.456], [3.964, 4.099, 19.006], [7.538, 0.19, 20.664], [7.625, 8.045, 20.352], [0.523, 1.204, 24.224], [7.304, 2.752, 20.251], [7.495, 4.258, 18.85], [2.274, 2.499, 23.849], [6.177, 8.023, 18.195], [7.522, 8.896, 24.273], [0.521, 8.897, 24.274], [4.189, 7.82, 20.184], [0.492, 5.418, 20.47], [6.742, 9.408, 15.706], [2.272, 7.749, 23.85], [4.024, 8.894, 24.272], [0.524, 3.647, 24.276], [7.074, 7.479, 15.446], [7.524, 1.204, 24.222], [3.867, 5.321, 20.624], [4.023, 1.202, 24.218], [2.274, 3.972, 22.46], [9.273, 1.25, 22.266], [5.774, 7.748, 23.846], [9.273, 7.748, 23.846], [1.943, 4.796, 11.632], [9.276, 6.469, 16.28], [0.783, 5.33, 13.246], [8.872, 5.994, 18.47], [2.054, 8.961, 15.127], [9.118, 6.513, 12.418], [8.906, 4.951, 14.532], [0.791, 7.6, 15.544], [6.916, 2.463, 13.657], [10.13, 0.509, 16.723], [4.979, 1.618, 16.786], [6.093, 0.171, 18.579], [8.36, 9.532, 16.772], [4.935, 10.141, 16.268], [4.098, 9.259, 18.367], [2.21, 3.079, 18.575], [3.741, 1.029, 18.166], [0.8, 10.262, 14.838], [5.699, 6.25, 16.691], [2.017, 8.374, 18.838], [2.418, 5.697, 16.478], [9.758, 8.654, 18.86]]}, "notes_on_the_results": {"known_limit": "Where our DFT code holds a lanthanide's 4f shell in the core, it uses pslibrary's PAW files with an added f projector. That projector was set by agreement with VASP, so a repeat in VASP isn't wholly independent. "}, "run_times": ["melt and quench of 2 cells with the learned potential PET-MAD, 64 runs (166 atoms): 2,149 to 7,914 s each on 4 vCPUs (AMD EPYC, Intel Xeon).", "r²SCAN relaxation in our DFT code, 128 runs (166 atoms): 129 to 959 s each on 16 vCPUs (AMD EPYC, Intel Xeon).", "HSE06 single point in our DFT code, 4 runs (166 atoms): 522 to 1,186 s each on 16 vCPUs (AMD EPYC, Intel Xeon)."]}